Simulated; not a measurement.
{"formula": "SrNiIn3", "space_group": "I4mm", "property": "optical response and colour of a metal", "method": {"name": "r²SCAN", "program": "dft", "known_error": "In our tests on 21 metals, its reflectance near 633 nm missed the measured one by 4 percentage points in the median, but by 19 to 28 in copper, TiN and AuAl₂, and in an earlier test by 38 in VN."}, "notes": ["The spectrum is that of independent particles, without local fields or spin–orbit coupling. The free electrons' damping isn't calculated, but taken as 0.1 eV. The transitions between bands are smeared by 0.1 eV, and their lifetimes, which would smooth peaks and dips, are left out.", "A reflectance is a flat surface's at normal incidence, and the colour is that of its mirror reflection in daylight. They and ε are means over polarisations. The film is free-standing and has that mean ε, and the sunlight is AM1.5G. The sphere is far smaller than the wavelength, and a value for a range is a mean over photon energy. The dip is the lowest clear local minimum from 390 to 750 nm, and its place is only rough.", "The lowest plasmon is taken as the first energy at which ε₁ rises through zero with an ε₂ under 2, or under 5 if that zero is sharp. The strongest peak of energy loss can lie far higher. Over 8 eV ε₁ often grazes zero, so the plasmon can be many eV wide, and another zero could have counted. Its energy hasn't been tested against measurement."], "structure": {"cell": {"a": 4.644, "c": 11.3}, "sites": [["Sr", "2a", 0, 0, 0], ["Ni", "2a", 0, 0, 0.3651], ["In", "2a", 0, 0, 0.5873], ["In", "4b", 0, 0.5, 0.2645]], "relaxed_in": "r²SCAN", "starting_structure": "a calculated one from the Alexandria database"}, "values": {"unscreened_plasma_energy_of_free_electrons_eV": 5.22, "polarisation_of_plasmon_and_onset": "none, as they are those of the mean ε", "lowest_plasmon_eV": 11.16, "interband_onset_eV": null, "reflectance_percent": {"450 nm": 58, "550 nm": 48, "633 nm": 57, "650 nm": 60}, "permittivity_at_633_nm": {"ε1": -5.4, "ε2": 14}, "dip_in_reflectance": {"wavelength_nm": 530, "reflectance_percent": 48}, "interband_ε2": {"0.5 eV": 45, "0.75 eV": 35, "1 eV": 28, "1.25 eV": 22, "1.5 eV": 21, "2 eV": 13, "3 eV": 11, "5 eV": 5.4}, "plasmonic_quality_−ε1/ε2_at_633_nm": 0.4, "colour_CIELAB": {"L*": 77, "a*": 7, "b*": -6, "C*": 9}, "sunlight_absorbed_by_an_opaque_piece_percent": 37, "daylight_through_a_10_nm_film_percent": 30, "width_of_hyperbolic_range_eV": 0.0, "absorption_of_a_small_sphere_in_water_um2_per_um3": {"400 to 700 nm": 19, "700 to 1350 nm": 5.7}, "mean_interband_ε2_from_800_to_2500_nm": 29}, "ground_state": {"method": "r²SCAN", "program": "dft", "energy_above_hull_meV_per_atom": 75, "magnetic_order": "none"}, "notes_on_the_results": {"notes": ["With the transitions between bands, the lowest plasmon lies at 11.16 eV, where the mean ε₁ rises through zero and ε₂, with the free electrons' part, is 0.44.", "Up to 8 eV, the mean ε₂ of the transitions between bands has a local peak of 18 at 2.6 eV. It is already over 1 at 0.3 eV, the lowest energy that is looked at, so no onset is given. A clear window, in which it stays under 1 just above the plasmon, is looked for only where the plasmon lies under 5 eV.", "Between 0.5 and 5 eV, a small sphere of it in water absorbs with its most prominent peak at 2.16 eV, where its cross-section for each volume is 18 μm² per μm³ and ε is −2.6 + 9.3i for the polarisation that absorbs most. By 5 eV that cross-section has risen further, to 97. The sphere's plasmon needs ε₁ near −3.5 and a small ε₂.", "From 2.29 eV to 2.57 eV, ε₁ is negative for one polarisation and positive for another. But to count as hyperbolic it has to be larger in size than ε₂ in both, and no such range is 0.05 eV wide. Within that stretch it comes nearest at 2.50 eV, where ε is −2.7 + 18i across c and 2.4 + 16i along c."]}, "run_times": {"this_property": ["r²SCAN single point with independent-particle optics (5 atoms, 512 k-points, 80 bands, k·p interpolation between the k-points): 86 s on 4 vCPUs (Intel Xeon)."]}}